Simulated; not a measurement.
{"formula": "MgB3O3(OH)5·5H2O", "space_group": "P-1", "property": "orbital make-up of the electronic states", "method": {"name": "r²SCAN+rVV10, with Löwdin's projections of the states", "program": "our DFT code", "known_error": "In our tests on 61 crystals, our DFT code and VASP agreed within 0.05 eV on a centre and 1 point on a share nine times in ten, but another choice of orbitals often changes a share by 10 to 60% of itself, and typically moves a centre by 0.1 eV, or by 0.3 for an early metal's d and 0.7 for a metal's p."}, "notes": ["Our DFT code projects the states on free atoms' orbitals, made orthogonal by Löwdin's method, and our own script averages over energy, so counts and shares are approximate.", "A shell's centre is the mean energy of the middle 80% of its filled states, over all its element's atoms, and its marks are the means around their 10% and 90% points. Its count includes its share of the bonds, so a formally empty shell has one too.", "What a shell has below the lowest energy that is counted, as in the 2s bands of N, O and F, is left out, so its count can be short.", "Energies are from the valence-band top, and states are counted down to −12 eV. A shell may have gaps between its marks, so its centre is a mean and needn't be a level. Weight in a distant band can pull a mark far out, and the centre too.", "The shares of the highest filled and the lowest empty state are means over any states that are degenerate with them. Those within 0.3 eV can differ, since a flatter band nearby can outweigh that state.", "The remaining notes are on the crystal's structure and ground state.", "The gap in r²SCAN+rVV10 is typically 20 to 30% too narrow, by our tests."], "caution": "Some of these results are doubtful; see the notes after them.", "structure": {"cell": {"a": 6.376, "b": 8.246, "c": 10.442, "alpha": 105.74, "beta": 99.14, "gamma": 109.23}, "sites": [["Mg", "2i", 0.1959, 0.3463, 0.2689], ["H", "2i", 0.0292, 0.2969, 0.4659], ["H", "2i", 0.0419, 0.7227, 0.19], ["H", "2i", 0.0818, 0.0179, 0.8743], ["H", "2i", 0.1364, 0.5468, 0.7599], ["H", "2i", 0.1461, 0.9044, 0.4017], ["H", "2i", 0.1737, 0.2508, 0.7664], ["H", "2i", 0.1826, 0.7269, -0.0005], ["H", "2i", 0.1948, 0.0272, 0.1647], ["H", "2i", 0.2294, 0.2285, 0.4788], ["H", "2i", 0.2441, 0.5227, 0.0819], ["H", "2i", 0.2898, 0.3373, 0.0294], ["H", "2i", 0.3176, 0.6882, 0.4536], ["H", "2i", 0.3769, 0.5336, 0.616], ["H", "2i", 0.4053, 0.1216, 0.028], ["H", "2i", 0.4239, 0.7056, 0.3281], ["B", "2i", 0.3063, 0.9833, 0.6027], ["B", "2i", 0.3521, 0.7678, 0.7265], ["B", "2i", 0.4958, 0.8836, 0.1456], ["O", "2i", 0.0491, 0.2897, 0.7427], ["O", "2i", 0.0744, 0.0721, 0.1825], ["O", "2i", 0.1431, 0.6681, 0.7641], ["O", "2i", 0.1937, 0.3327, 0.4697], ["O", "2i", 0.213, 0.3999, 0.0875], ["O", "2i", 0.2434, 0.0151, 0.4826], ["O", "2i", 0.2574, 0.7417, 0.0927], ["O", "2i", 0.2658, 0.809, 0.6001], ["O", "2i", 0.3331, 0.6186, 0.3661], ["O", "2i", 0.3612, 0.1552, 0.9468], ["O", "2i", 0.4063, 0.1318, 0.7217], ["O", "2i", 0.4754, 0.6493, 0.6907], ["O", "2i", 0.4902, 0.0637, 0.1655]], "relaxed_in": "r²SCAN+rVV10", "starting_structure": "a calculated one from the Materials Project"}, "values": {"filled_shells": {"H 1s": {"electrons_per_atom": 0.4, "centre_eV": -6.58, "lower_mark_eV": -7.8, "upper_mark_eV": -3.7}, "B 2p": {"electrons_per_atom": 1.1, "centre_eV": -5.26, "lower_mark_eV": -7.6, "upper_mark_eV": -2.7}, "O 2p": {"electrons_per_atom": 5.0, "centre_eV": -3.39, "lower_mark_eV": -7.4, "upper_mark_eV": -0.8}}, "shares_within_0.3_eV_of_the_valence_band_top_percent": {"O 2p": 98, "H 1s": 1, "the rest": 1}, "shares_within_0.3_eV_of_the_conduction_band_bottom_percent": {"H 1s": 48, "O 2p": 4, "B 2p": 1, "the rest": 47}, "shares_of_the_highest_filled_state_percent": {"O 2p": 98, "the rest": 1}, "shares_of_the_lowest_empty_state_percent": {"H 1s": 48, "O 2p": 3, "the rest": 49}}, "ground_state": {"method": "r²SCAN+rVV10", "program": "our DFT code", "energy_above_hull_meV_per_atom": 0, "magnetic_order": "none"}, "notes_on_the_results": {"notes": ["The rest of the states lies in shells that aren't named, such as most elements' outer s, or in no orbital, as between the atoms. At the conduction-band bottom it is so large that the named shells are a poor description. Most metals' empty p shells aren't projected on, so their neighbours' counts and shares take in part of that weight.", "The remaining notes are on the crystal's structure and ground state.", "Learned potentials relaxed some other structures of this formula and put them higher, and DFT didn't calculate them, so one may still be lower."]}, "run_times": {"this_property": ["Our DFT code, r²SCAN+rVV10 single point with density of states (64 atoms, 60 k-points, 480-point k-mesh for the density of states): 2.5 min on 16 vCPUs (AMD EPYC)."]}}